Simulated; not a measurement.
{"formula": "Pd3P2S8", "space_group": "P-3m1", "property": "the gap in a hybrid whose share of exact exchange follows the crystal's screening", "method": {"name": "a dielectric-dependent hybrid, starting from the crystal as relaxed in r²SCAN+rVV10", "program": "dft", "run_in": "DD-r²SCANH with spin–orbit coupling", "in_general": "DD-r²SCANH is r²SCAN with a share 1/ε∞ of exact exchange at every range. Elements beyond Ni bring spin–orbit coupling, except beside some lanthanides. Zero-point motion, narrowing wide gaps by up to 1 eV, is omitted. Allowing for both, over 39 solids (Riemelmoser et al., 2026, Nat. Commun. 17, 8323) its mean error was 0.1 eV for gaps under 4.5 eV and 0.4 above. HSE06 rivals it only below 2 eV. The DFT code gives the permittivity and the levels, and our own scripts find the band edges among them.", "caveats": ["This hybrid has no fitted number, but its authors chose r²SCAN as its base by agreement with measured band gaps, and this crystal may have been among those compared."]}, "values": {"band_gap_by_DD-r²SCANH_in_eV": 2.73, "excess_of_the_least_direct_gap_over_the_band_gap_by_DD-r²SCANH_in_eV": 0.22, "electronic_permittivity_by_r²SCAN": 6.45}, "structure": {"cell": {"a": 6.882, "c": 7.242}, "sites": [["Pd", "3e", 0.5, 0, 0], ["P", "2d", "1/3", "2/3", 0.3333], ["S", "2d", "1/3", "2/3", 0.5972], ["S", "6i", 0.1794, 0.8206, 0.1872]], "relaxed_in": "r²SCAN+rVV10", "starting_structure": "a measured one from the Crystallography Open Database"}, "notes_on_the_results": {"notes": ["The DFT code calculated the crystal as relaxed in r²SCAN+rVV10, with no atom moved, in the dielectric-dependent hybrid DD-r²SCANH, which here is r²SCAN with 15.5% exact exchange at every range.", "That share is the inverse of the electronic permittivity, which by perturbation theory in r²SCAN is 6.45, the mean of the principal values 6.36, 6.36 and 6.62.", "Band gap in DD-r²SCANH, with spin–orbit coupling: 2.73 eV, indirect, from A to K. The least direct gap is 2.95 eV, at K. Without the coupling the band gap is 2.79 eV. The change that the coupling makes was found on a coarser k-mesh."]}, "run_times": {"this_calculation": ["r²SCAN DFPT permittivity and Born charges with their ground state (13 atoms, 4×4×4 k-mesh, 4×4×4 k-mesh for the density and further k-points of its own for the field's response): 11 s on 16 vCPUs (AMD EPYC).", "r²SCAN-based global hybrid single point with band energies, 2 runs (13 atoms): 27 s (48 k-points, bands at 1 k-point) and 35 s (36 k-points, bands at 4 k-points) on 16 vCPUs (AMD EPYC).", "r²SCAN+SOC single point with band energies (13 atoms, 3×3×3 k-mesh, with a search for the band edges over many further k-points): 6 s on 16 vCPUs (AMD EPYC).", "r²SCAN-based global hybrid+SOC single point with band energies (13 atoms, 36 k-points, bands at 1 k-point): 2.3 min on 32 vCPUs (Intel Xeon).", "Together these used 96 vCPU-minutes."]}}